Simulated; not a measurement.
{"formula": "Ba2SrIn2O6", "space_group": "I4/mmm", "property": "lattice thermal conductivity", "of": {"temperature_K": 600}, "method": {"name": "the phonons' Boltzmann equation with three-phonon, four-phonon and isotope scattering, and wave-like tunnelling between branches, on forces from r²SCAN", "program": "The DFT code, phono3py 4.13 and FourPhonon 1.3, with our own scripts for the force constants", "known_error": "In our tests near 300 K, some in PBEsol, crystals that were too anharmonic for this method or had imaginary modes came out at 0.3 to 4 times the measured value."}, "notes": ["The crystal is taken as perfectly ordered, and any mixing of its elements on one kind of site, as in a solid solution, would usually lower the conductivity, and greatly if their masses differ widely.", "Wavevectors q are in the reciprocal axes of the conventional cell.", "The remaining notes are on the crystal's structure and ground state.", "The gap of an oxide of Zn, Cd, In or tetravalent Sn in r²SCAN is often half the real one."], "caution": "Some of these results are doubtful; see the notes after them.", "structure": {"cell": {"a": 4.164, "c": 21.046}, "sites": [["Ba", "4e", 0, 0, 0.1814], ["Sr", "2a", 0, 0, 0], ["In", "4e", 0, 0, 0.4033], ["O", "4e", 0, 0, 0.3038], ["O", "8g", 0, 0.5, 0.0775]], "relaxed_in": "r²SCAN", "starting_structure": "a calculated one, made by putting other elements into a structure from the Materials Project or the Crystallography Open Database and relaxing it with the learned potential PET-OMat"}, "values": {"conductivity_W_per_m_K": null}, "ground_state": {"method": "r²SCAN", "program": "dft", "energy_above_hull_meV_per_atom": 0, "magnetic_order": "none"}, "notes_on_the_results": {"notes": ["The conductivity isn't settled, since at 600 K the calculated widths of its phonons are on average 13.5% of their frequencies, and we trust this perturbation theory only up to 8%. Without four-phonon scattering, whose calculated rates are unsure once they are so high, the mean width would be 8.0%. The fitted force constants give no imaginary phonon.", "The solution itself came to 1.32 W/(m K), as a mean over directions. That and the figures below may be far off, and count as no values. In our tests, crystals that were too anharmonic mostly came out at 0.4 to 0.9 times their measured conductivities, but CuI at 4 times. The force constants were fitted to the forces in 80 randomly displaced supercells, with Born charges found by perturbation theory with r²SCAN.", "By direction, the solution came to 1.48 W/(m K) in the plane of a and b, and 1.01 along c.", "The heat capacity is 2.40 MJ/(m³ K). In displacements as large as classical thermal motion's, the cubic forces are 25% of the harmonic ones. The strongest bonds set that figure, which says little of a loosely held atom. Over all the modes, most of which carry little heat, the phonons' widths are on average 13.5% of their frequencies, and would be 8.0% without four-phonon scattering. Four-phonon collisions make 27% of the scattering of those that carry the heat.", "Half of the heat is carried by phonons below 62 cm⁻¹, and nine tenths below 489, in a spectrum that reaches 665. Half is carried by free paths of over 2.4 nm, in modes that hold 1.9% of the heat capacity. Half is carried by phonons that are faster than 2.5 km/s, and half by those that live longer than 1.3 ps. These medians follow whichever modes still carry the heat, so more scattering can raise them.", "By frequency, in steps of 100 cm⁻¹ from zero, the shares of the heat are 59, 15, 7, 3, 6 and 8%, with 1% above 600. By branch, counted from the lowest at each wavevector, the first 6 carry 16, 22, 14, 2, 3 and 1%, and the other 27 together 43%.", "These are the 8 modes with the largest shares of the heat on this mesh of 726 wavevectors, each with its number of equivalent wavevectors, its frequency, speed and lifetime, and their joint share: branch 2 at q = (1/11, 0, 1/3), ×8, 28 cm⁻¹, 3.0 km/s, 8.2 ps, 3.7%; branch 2 at q = (1/11, 0, 0), ×4, 25 cm⁻¹, 3.2 km/s, 10 ps, 3.5%; branch 3 at q = (1/11, 0, 0), ×4, 37 cm⁻¹, 4.8 km/s, 4.7 ps, 3.4%; branch 3 at q = (1/11, 0, 1/3), ×8, 43 cm⁻¹, 4.3 km/s, 3.2 ps, 3.1%; branch 1 at q = (1/11, 0, 0), ×4, 19 cm⁻¹, 2.6 km/s, 14 ps, 3.0%; branch 3 at q = (0, 0, 1/3), ×2, 26 cm⁻¹, 4.9 km/s, 12 ps, 3.0%; branch 1 at q = (1/11, 0, 1/3), ×8, 25 cm⁻¹, 2.6 km/s, 7.0 ps, 2.4%; branch 2 at q = (1/11, 1/11, 1/3), ×8, 33 cm⁻¹, 2.8 km/s, 5.6 ps, 2.0%. The modes nearest Γ also stand for the longer waves that the mesh misses, so their shares, and those of the lowest frequencies, depend on the mesh. The four-phonon rates are sampled at random, so the lifetime and share of a mode that is scattered mostly that way can be far off.", "It would be 28% higher without four-phonon scattering, the same with one isotope of each element, and the same by relaxation times, which treat every collision as resisting the flow. Tunnelling between modes gives 39% of it, or 0.51 W/(m K), which is left out of the shares of the heat above. Our own correction for the longest sound waves, which phono3py's mesh samples poorly, gives 7% of the conductivity. In grains of 100 nm, whose walls scatter every phonon, it is 1.24 W/(m K), or 94% as much. That includes 0.51 W/(m K) of tunnelling, which was calculated again with the walls' scattering added to the modes' widths. Of the heat in those grains, tunnelling aside, half is carried below 72 cm⁻¹ and nine tenths below 502, and the lowest three branches carry 47%. With tunnelling, the conductivity within such a grain is 1.40 W/(m K) along a, 1.40 along b and 0.93 along c. Tunnelling isn't calculated again for the mean values without four-phonon scattering and with one isotope of each element, but is held at 0.51 W/(m K).", "By the fitted force constants, the lowest optical mode at Γ is 61 cm⁻¹, moving the atoms mostly perpendicular to c, with 67% of its kinetic energy on Ba and 28% on In; and the lowest mode of the waves that double the cell, at the zone-boundary point q = (0, 0, 1), is 36 cm⁻¹, moving the atoms mostly perpendicular to c, with 66% of its kinetic energy on Ba and 26% on In. Under 40 cm⁻¹ the fit can be off by tens of cm⁻¹, and can hide a weak instability. A mode can be low because its atoms are heavy, so these shares needn't show which atom is held most loosely.", "At 600 K its phonons are strongly damped. Heat then also shifts their frequencies, which is left out, and can change the value by a third or more.", "A separate calculation of its harmonic spectrum, by frozen waves, found no imaginary mode at its own wavevectors."]}, "run_times": {"this_property": ["Drawing of randomly displaced supercells: 1 s on 4 vCPUs (AMD EPYC).", "r²SCAN single point, 60 runs: from 8 s (44 atoms, 12 k-points) to 25 s (55 atoms, 3×3×3 k-mesh) on 16 vCPUs (AMD EPYC), summing to 11 min.", "r²SCAN single point, 24 runs: from 16 s (33 atoms, 12 k-points) to 23 s (44 atoms, 2×2×2 k-mesh) on 4 vCPUs (AMD EPYC), summing to 7.8 min.", "r²SCAN DFPT permittivity and Born charges with their ground state (11 atoms, 100 k-points, further k-points of its own for the field's response): 15 s on 16 vCPUs (AMD EPYC).", "phono3py and FourPhonon, phonon Boltzmann transport with three-phonon scattering and randomly sampled four-phonon processes, after a fit of force constants to given forces (11 atoms, 726 three-phonon q-points): 3.5 min on 16 vCPUs (AMD EPYC).", "Together these used 4.4 vCPU-hours."]}}